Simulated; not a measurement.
{"formula": "Ca8Pd3Au2", "space_group": "Cmmm", "property": "Bader charges", "method": {"name": "r²SCAN, with Bader's analysis of the density", "program": "our DFT code", "known_error": "In our tests on over 100 crystals, our DFT code's and VASP's mean charges of an element differed by 0.01 e in the median, and by about 0.3 e at most, in perchlorates, where our DFT code's match a calculation with all the electrons."}, "notes": ["Sites are numbered by element in the order of the structure's list, and are given only where an element's atoms differ by 0.05 e or more.", "A Bader charge is not an oxidation state: in a salt it's usually smaller, and in an alloy it also counts how the atoms share the space.", "Our own script averages the atoms' charges, and gives any maximum of the density on a bond between two like atoms of a non-metal or metalloid to those atoms.", "Electrons between the atoms, as in an electride, count as an atom's unless the density has a maximum there.", "The values leave out spin–orbit coupling."], "values": {"mean_charges_e": {"Ca": 1.29, "Pd": -1.92, "Au": -2.27}, "charges_of_unlike_sites_e": {"Pd1": -1.44, "Pd2": -2.15}, "mean_basin_volumes_Å3": {"Ca": 16.6, "Pd": 40.2, "Au": 51.8}}, "structure": {"cell": {"a": 10.007, "b": 14.228, "c": 5.018}, "sites": [["Ca", "4i", 0, 0.1218, 0], ["Ca", "4i", 0, 0.3785, 0], ["Ca", "8q", 0.2487, 0.3787, 0.5], ["Pd", "2c", 0.5, 0, 0.5], ["Pd", "4g", 0.2529, 0, 0], ["Au", "4j", 0, 0.2501, 0.5]], "relaxed_in": "r²SCAN", "starting_structure": "a calculated one from the Alexandria database"}, "ground_state": {"method": "r²SCAN", "program": "our DFT code", "energy_above_hull_meV_per_atom": 51, "magnetic_order": "none"}, "run_times": {"this_property": ["Our DFT code, r²SCAN single point with Bader charges (13 atoms, 250 k-points): 17 s on 16 vCPUs (AMD EPYC)."]}}